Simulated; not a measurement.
{"formula": "Ca2MnS3", "space_group": "Pnma", "property": "magnetic ordering temperature, exchange couplings and magnons", "method": {"name": "r²SCAN linear response, with a classical Monte Carlo", "program": "The DFT code and UppASD 6.0.2"}, "notes": ["These values belong to the calculated collinear order, which may well not be the real one, and another order would have others.", "The spins are turned slightly, with all the electrons free to relax, and the energy is mapped on E = −Σ J e·e over pairs of unit vectors, so a positive J favours parallel spins.", "The model leaves out anisotropy, which can hold a collinear order against a small gain.", "The Curie–Weiss temperature is much rougher than an ordering temperature, and can have the wrong sign where couplings compete.", "A coupling's neighbours are the number of such pairs that an atom of its first site has, on average.", "With the same couplings, quantum spins S would have mean-field and Curie–Weiss temperatures (S + 1)/S times as large as these classical ones.", "An element's sites are numbered as they come in the structure.", "The remaining notes are on the crystal's structure and ground state.", "r²SCAN can choose the wrong magnetic order, or give one to a crystal that really has none."], "caution": "The crystal's structure or ground state is in some doubt; see the notes after the results.", "values": {"neel_temperature_K": 47, "mean_field_temperature_K": 291, "curie_weiss_temperature_K": -348, "model_keeps_the_order": false, "magnon_bandwidth_meV": null, "mean_spins_with_what_they_induce_μB": {"Mn": 4.9}, "chief_couplings": [{"pair": "Mn–Mn", "distance_Å": 3.9, "neighbours": 2, "spins": "opposed", "J_meV": -36.1}, {"pair": "Mn–Mn", "distance_Å": 4.64, "neighbours": 2, "spins": "half opposed", "J_meV": -5.2}, {"pair": "Mn–Mn", "distance_Å": 7.03, "neighbours": 4, "spins": "opposed", "J_meV": -0.9}]}, "structure": {"cell": {"a": 8.354, "b": 3.895, "c": 15.954}, "sites": [["Ca", "4c", 0.1035, 0.25, 0.2201], ["Ca", "4c", 0.2041, 0.25, 0.9493], ["Mn", "4c", 0.0978, 0.25, 0.6215], ["S", "4c", 0.0579, 0.25, 0.4018], ["S", "4c", 0.1545, 0.25, 0.7693], ["S", "4c", 0.3652, 0.25, 0.5716]], "relaxed_in": "r²SCAN", "starting_structure": "a calculated one from the Alexandria database"}, "ground_state": {"method": "r²SCAN", "program": "dft", "energy_above_hull_meV_per_atom": 90, "magnetic_order": "antiferromagnetic"}, "notes_on_the_results": {"notes": ["In this calculation it is an insulator. The moments on S2 (0.11 μB) and S3 (0.11 μB) count as induced, and not as spins. Induced moments are by Hirshfeld's partitioning.", "All of one atom's couplings add up to: Mn +75.4 meV. In such a sum each counts as positive where it favours this order. The model fades them out between 7 and 14 Å, and each sum is of the faded ones, though the chief couplings are given whole. In the model, parallel spins lie 83 meV per spin above this order, with the structure held.", "Cooling periodic samples in UppASD finds nothing that counts as another order, but minimising the model's energy in our own scripts finds a coplanar state, such as a spiral, 0.08 meV per spin below this order. That gain is 0.2% of that state's energy. In that state the Mn–Mn pairs at 4.64 Å that are parallel in this order have a mean cosine of −0.03, and the Mn–Mn pairs at 4.64 Å that are opposed in this order have a mean cosine of −0.03.", "In a classical Monte Carlo (UppASD) a sample that wasn't shaped for the lower state orders at 47 K, against 291 K in mean field. That state isn't the collinear order that was calculated, but is nearly level with it and has no net moment either, so those temperatures are taken for the crystal's. In one direction its order has next to no stiffness, since its layers or chains are hardly coupled or since couplings cancel, and a lone layer or chain of such spins never quite orders. So the Monte Carlo's figure is only an estimate: the temperature at which the order spreads across the finite sample that was simulated, or across one of its layers. Whether and where the real crystal orders would depend on its anisotropy and on quantum fluctuations, which are left out.", "The response is on a k-mesh of 18 points, with a smearing of 0.05 eV.", "For Cr, Mn, Fe and Ni, r²SCAN's couplings are usually too strong (judging by Alaei et al., arXiv:2504.15764). Classical spins order too low, which partly hides that in the temperature.", "The remaining notes are on the crystal's structure and ground state.", "Without a U, the gap in r²SCAN of a compound with moments on an open d shell can be several times too narrow."]}, "run_times": {"this_property": ["r²SCAN single point (48 atoms, 16 k-points, spin-polarised, light settings): 19 s on 16 vCPUs (AMD EPYC).", "r²SCAN single point with exchange couplings (48 atoms, 18 k-points, spin-polarised): 14 min on 16 vCPUs (Intel Xeon).", "UppASD, classical Heisenberg Monte Carlo temperature scan with the model's ground state and spin waves (8 spins and 368 couplings per cell, supercells of some thousands of spins): 2.8 min on 2 vCPUs (AMD EPYC).", "UppASD, classical Heisenberg Monte Carlo temperature scan with the model's ground state and spin waves, repeated with runs 16 times as long (8 spins and 368 couplings per cell, supercells of some thousands of spins): 10 min on 4 vCPUs (AMD EPYC).", "Together these used 4.5 vCPU-hours."]}}